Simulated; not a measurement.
{"formula": "Li2C2N8·2H2O", "space_group": "P-1", "property": "effective masses", "method": {"name": "r²SCAN+rVV10 without spin–orbit coupling or phonons, as the bare bands' conductivity masses, averaged over each edge's carriers at 300 K", "program": "The DFT code and BoltzTraP2 26.3.1"}, "notes": ["A carrier's mass is the harmonic mean over directions.", "The distance to the next band is the least at one k-point, among the states within 0.1 eV of the edge.", "A density-of-states mass gives the effective density of states at 300 K, and can lie under the conductivity mass where a band isn't parabolic.", "Values are capped at 50 mₑ. A heavier mass is only rough, and the interpolation's noise can make it far too light.", "Coordinates of k are in the reciprocal axes of the conventional cell.", "The remaining notes are on the crystal's structure and ground state.", "The gap in r²SCAN+rVV10 is typically 20 to 30% too narrow, by our tests."], "caution": "Some of these results are doubtful; see the notes after them.", "values": {"electron_mass_mₑ": 6.6, "electron_masses_by_direction_mₑ": {"at 2° from a": 2.8, "at 13° from [011]": 19, "at 12° from [01−1]": 26}, "electron_mass_within_layers_mₑ": 4.9, "electron_density_of_states_mass_mₑ": 8.8, "effective_density_of_conduction_states_at_300_K_per_cm3": 6.5e+20, "conduction_bottom_at": "near k = (0.48, 0.27, 0.44)", "distance_to_the_next_conduction_band_eV": 0.16, "hole_mass_mₑ": 30, "hole_masses_by_direction_mₑ": {"along a": 10, "at 21° from the normal to the ac plane": "over 50", "at 21° from [011]": "over 50"}, "hole_mass_within_layers_mₑ": 20, "hole_density_of_states_mass_mₑ": 26, "effective_density_of_valence_states_at_300_K_per_cm3": 3.3e+21, "valence_top_at": "near k = (0.14, −0.43, 0.17)", "distance_to_the_next_valence_band_eV": 0.82}, "structure": {"cell": {"a": 3.322, "b": 7.319, "c": 7.391, "alpha": 83.17, "beta": 87.87, "gamma": 80.76}, "sites": [["Li", "2i", 0.0634, 0.133, 0.2806], ["C", "2i", 0.0447, 0.5784, 0.4377], ["O", "2i", 0.4629, 0.7709, 0.8414], ["N", "2i", -0.0026, 0.7542, 0.4775], ["N", "2i", 0.1125, 0.8517, 0.3259], ["N", "2i", 0.1874, 0.5664, 0.2673], ["N", "2i", 0.2259, 0.7398, 0.2015], ["H", "2i", 0.4027, 0.7683, 0.9742], ["H", "2i", 0.4324, 0.3597, 0.1799]], "relaxed_in": "r²SCAN+rVV10", "starting_structure": "a calculated one from the Materials Cloud three-dimensional crystals database, as copied in the data set Massive Atomic Diversity"}, "ground_state": {"method": "r²SCAN+rVV10", "program": "dft", "energy_above_hull_meV_per_atom": 181, "magnetic_order": "none"}, "notes_on_the_results": {"notes": ["Holes, whose edge lies at a point near k = (0.14, −0.43, 0.17): 10.5 mₑ along a, 230 at 21° from the normal to the ac plane and 670 at 21° from [011], with a harmonic mean of 29.8. Within the layers the mass runs from 10.5 mₑ along a to 270 at 7° from the normal to the ac plane, with a harmonic mean of 20.3, or 17.4 with the heavier counted as 50. Their density-of-states mass, with all bands and valleys, is 25.9 mₑ. At the edge's own wavevector, the next band lies 0.93 eV lower. Among the states within 0.1 eV of the edge, that vertical distance falls to about 0.82 eV."], "on_the_method": {"known_error": "We have no test on bands as narrow as its electrons' and holes', whose masses depend strongly on the functional, and whose real carriers often hop as small polarons."}}, "run_times": {"this_property": ["r²SCAN+rVV10 single point with band energies, 4 runs (18 atoms, 56 k-points): from 8 s to 13 s (both of those: bands at 320 k-points) on 16 vCPUs (AMD EPYC), summing to 40 s.", "r²SCAN+rVV10 single point with band energies (18 atoms, 56 k-points, bands at 2 k-points): 9 s on 4 vCPUs (AMD EPYC).", "BoltzTraP2, band interpolation and Boltzmann transport (18 atoms, 3 bands, 431 irreducible k-points): 5 s on 4 vCPUs (AMD EPYC).", "Together these used 12 vCPU-minutes."]}}